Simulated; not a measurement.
{"formula": "BaMgHF3", "space_group": "Cmcm", "property": "effective masses", "method": {"name": "r²SCAN without spin–orbit coupling or phonons, as the bare bands' conductivity masses, averaged over each edge's carriers at 300 K", "program": "The DFT code and BoltzTraP2 26.3.1", "known_error": "In our tests against HSE06 with spin–orbit coupling, r²SCAN's mean masses were 8% off for the electrons of 12 semiconductors and 13% off for the holes of nine, which were mostly too light."}, "notes": ["A carrier's mass is the harmonic mean over directions.", "The distance to the next band is the least at one k-point, among the states within 0.1 eV of the edge.", "Coordinates of k are in the reciprocal axes of the conventional cell.", "The remaining notes are on the crystal's structure and ground state.", "The gap of a halide in r²SCAN is typically 25 to 35% too narrow, by our tests."], "values": {"electron_mass_mₑ": 1.1, "electron_masses_by_direction_mₑ": {"along c": 0.45, "along b": 2.6, "along a": 4.6}, "electron_density_of_states_mass_mₑ": 2.5, "effective_density_of_conduction_states_at_300_K_per_cm3": 9.6e+19, "conduction_bottom_at": "near k = (0.33, 1, 0)", "distance_to_the_next_conduction_band_eV": 0.58, "hole_mass_mₑ": 1.8, "hole_masses_by_direction_mₑ": {"along c": 0.73, "along a": 5.2, "along b": 14}, "hole_density_of_states_mass_mₑ": 2.9, "effective_density_of_valence_states_at_300_K_per_cm3": 1.3e+20, "valence_top_at": "Γ", "distance_to_the_next_valence_band_eV": 1.21}, "structure": {"cell": {"a": 4.179, "b": 14.165, "c": 5.725}, "sites": [["Ba", "4c", 0, 0.355, 0.25], ["Mg", "4c", 0, 0.0875, 0.25], ["H", "4a", 0, 0, 0], ["F", "4c", 0, 0.5819, 0.25], ["F", "8f", 0, 0.1854, 0.0129]], "relaxed_in": "r²SCAN", "starting_structure": "a calculated one, made by putting other elements into a structure from the Materials Project or the Crystallography Open Database and relaxing it with the learned potential PET-OMat"}, "ground_state": {"method": "r²SCAN", "program": "dft", "energy_above_hull_meV_per_atom": 23, "magnetic_order": "none"}, "run_times": {"this_property": ["r²SCAN single point with band energies, 2 runs (12 atoms, 48 k-points): 5 s (bands at 1 k-point) and 15 s (bands at 70 k-points) on 4 vCPUs (Intel Xeon).", "r²SCAN single point with band energies, 4 runs (12 atoms, 48 k-points): from 7 s (bands at 320 k-points) to 10 s (bands at 202 k-points) on 16 vCPUs (Intel Xeon), summing to 35 s.", "BoltzTraP2, band interpolation and Boltzmann transport (12 atoms, 2 bands, 483 irreducible k-points): 4 s on 4 vCPUs (Intel Xeon).", "Together these used 11 vCPU-minutes."]}}